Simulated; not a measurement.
{"title": "H* + H* → H₂(g), at neighbouring atoms of two dimers in one row (Ge–H and Ge–H) on Ge₀.₈₇₅Sn₀.₁₂₅(001)-2×1, strained to the lattice of Ge (−1.9%)", "sort": "recombinative desorption", "process": "epitaxy on Ge₀.₈₇₅Sn₀.₁₂₅ from the vapour, or its doping, pretreatment or contamination", "equation": "H* + H* → H₂(g)", "surface": "Ge₀.₈₇₅Sn₀.₁₂₅(001)-2×1, strained to the lattice of Ge (−1.9%): rows of dimers, eight to a cell. It is clean but for the reacting site. The site is neighbouring atoms of two dimers in one row (Ge and Ge), which each bear H. In the equation, * marks a group on the surface.", "series": [{"series": "recombinative desorption, as the crystal changes (reaction: H* + H* → H₂(g); face: (001)-2×1; cover of the other sites: none; strain: that of growth on Ge; at neighbouring atoms of two dimers in one row (Ge–H and Ge–H))", "what_changes": "the crystal", "here": "Ge₀.₈₇₅Sn₀.₁₂₅"}, {"series": "recombinative desorption, as the site changes (reaction: H* + H* → H₂(g); crystal: Ge₀.₈₇₅Sn₀.₁₂₅; face: (001)-2×1; cover of the other sites: none; strain: that of growth on Ge)", "what_changes": "the site", "here": "at neighbouring atoms of two dimers in one row (Ge–H and Ge–H)"}, {"series": "recombinative desorption, as the reaction changes (crystal: Ge₀.₈₇₅Sn₀.₁₂₅; face: (001)-2×1; cover of the other sites: none; site: neighbouring atoms of two dimers in one row; strain: that of growth on Ge)", "what_changes": "the reaction", "here": "H* + H* → H₂(g), at neighbouring atoms of two dimers in one row (Ge–H and Ge–H)"}, {"series": "recombinative desorption, as the cover of the other sites changes (reaction: H* + H* → H₂(g); crystal: Ge₀.₈₇₅Sn₀.₁₂₅; face: (001)-2×1; strain: that of growth on Ge; at neighbouring atoms of two dimers in one row (Ge–H and Ge–H))", "what_changes": "the cover of the other sites", "here": "none"}], "method": {"slab": "The slab has 7 atomic layers, and was built, before its strain, at the weighted mean of the r²SCAN+rVV10 lattice constants of Ge and Sn. Its atoms are in one fixed random arrangement, apart from the site's, and other arrangements would give other values. Its lowest two layers are held, as is the underside's ending of H. The top's reconstruction and cover were chosen, and weren't tested against others. For this record DFT relaxed all but the 64 held atoms of the slab's 146 (Sn₁₄Ge₉₈H₃₄), in a periodic cell of 16.00 by 16.00 Å at 90° (2.56 nm²) that is 25 Å high.", "dft": "Plane-wave PAW DFT in our DFT code, with a cutoff of 510 eV (around which the plane waves fade out), the single k-point (0.25, 0.25), Gaussian smearing of 0.02 eV and a dipole correction. Each gas is one molecule in a box, at the same cutoff. Structures were converged on r²SCAN+rVV10's own forces, to 0.03 eV/Å unless a doubt says otherwise, by our optimiser, in which a learned potential only chooses the next point. Each energy is then a single point with a search for lower electronic states, magnetic ones included. The values in HSE06-D3(BJ), rev-vdW-DF2 and RPBE are such single points on r²SCAN+rVV10's structures, and not those methods' own minima or saddles. RPBE has no dispersion term, so can put a state that dispersion binds, as it does a large adsorbed molecule, far too high.", "search": "Paths were searched with the potential PET-MAD (PET-MAD-S 1.6, learned from r²SCAN without spin), with D3(BJ) added. From 1 choice of reacting atoms it relaxed 109 poses with the bonds half made, tried to climb from 2 of them to saddles, and drove the bonds from 10 other starts, and found 12 paths, repeats included. 2 of the lowest paths were then tried in DFT. The record gives one that runs downhill from the gas if there is one, and otherwise the lowest, preferring those without side reactions. Each saddle has a negative curvature in DFT, and was followed down on both sides. A lower path, or another reaction altogether, may exist.", "zero_point_terms": "They are harmonic, from the vibrations of 9 atoms at and around the reacting bonds, with all the others held. Each is for r²SCAN+rVV10's own states, and needn't suit a method whose value is between others.", "warnings": "The optimiser's points go through the program's interface for dynamics, which can warn of a trajectory's energy whenever the search jumps to an unrelated structure. A real change of electronic state at a given structure shows against its single point, and is then listed as a doubt."}, "known_errors": ["This sort of step missed our check against measurements. Against 6 measured barriers to the desorption of H₂ from Si, Ge and diamond, and of HCl and HBr from Ge, with zero-point terms added and the lowest of our mechanisms for each, r²SCAN+rVV10 was off by 0.33 eV on average (15% of their mean size), and too high in 4. On the same structures the error was 0.34 eV (15%) in HSE06-D3(BJ), 0.43 eV (19%) in rev-vdW-DF2, 0.49 eV (21%) in RPBE. Of 8 differences over 0.3 eV between those cases, r²SCAN+rVV10 had the right sign in 8, and was off by 0.63 eV (39%) on average. Most of the references rest on desorption peaks with an assumed prefactor, and are uncertain by about 15%. The largest misses, on diamond, are each for one mechanism. ", "In 94 random steps of this kind, a second search with two to four times the tries found a path more than 0.1 eV lower, or one with no barrier, in 6, where barriers averaged 1.0 eV. Six slower ones hadn't ended, and neither search can find a mechanism that wasn't among its routes.", "On our structures, mostly of non-metals, VASP's single points repeated 133 of r²SCAN+rVV10's barriers to 0.008 eV on average (1% of their mean size), and 159 reaction energies to 0.012 eV (1%). A finer k-mesh moved such values by under 0.01 eV on average (under 1%), and by 0.17 eV at most.", "Energies are electronic ones, extrapolated to no smearing, with no zero-point, thermal or entropy terms and no spin–orbit coupling. They hold for this slab and coverage, and the slab's size wasn't varied for this case."], "doubts": ["Some of these results are doubtful; see the notes after them."], "reacting_bonds": {"site_and_mechanism": "the two groups join and leave", "bonds_to_form": ["H145–H146"], "bonds_to_break": ["Ge11–H145", "Ge15–H146"]}, "outcome": "One saddle was found on the path.", "values": [{"quantity": "barrier", "definition": "The energy of the saddle less that of the surface before the step.", "eV": {"r²SCAN+rVV10": 1.35, "HSE06-D3(BJ)": 1.41, "rev-vdW-DF2": 1.08, "RPBE": 1.12}, "agreement": "The slab's 3 methods with dispersion span 0.33 eV, or 24% of r²SCAN+rVV10's value.", "zero_point_term_to_add_eV": {"r²SCAN+rVV10": -0.09}}, {"quantity": "reverse barrier", "definition": "The energy of the saddle less that of the path's end.", "eV": {"r²SCAN+rVV10": 0.35, "HSE06-D3(BJ)": 0.51, "rev-vdW-DF2": 0.46, "RPBE": 0.56}, "agreement": "The slab's 3 methods with dispersion span 0.16 eV, or 46% of r²SCAN+rVV10's value.", "zero_point_term_to_add_eV": {"r²SCAN+rVV10": -0.01}}, {"quantity": "reaction energy", "definition": "The energy of the products apart less that of the surface before the step. It's negative where the step releases energy. The surface after is the lowest of 3 relaxed forms.", "eV": {"r²SCAN+rVV10": 1.08, "HSE06-D3(BJ)": 1.0, "rev-vdW-DF2": 0.68, "RPBE": 0.54}, "agreement": "The slab's 3 methods with dispersion agree on the sign, and span 0.40 eV, or 37% of r²SCAN+rVV10's value. RPBE, without dispersion, has the same sign as r²SCAN+rVV10.", "zero_point_term_to_add_eV": {"r²SCAN+rVV10": -0.13}}, {"quantity": "reaction energy before anything leaves", "definition": "The energy of the path's end less that of the surface before the step.", "eV": {"r²SCAN+rVV10": 1.01, "HSE06-D3(BJ)": 0.9, "rev-vdW-DF2": 0.62, "RPBE": 0.57}, "agreement": "The slab's 3 methods with dispersion agree on the sign, and span 0.39 eV, or 39% of r²SCAN+rVV10's value. RPBE, without dispersion, has the same sign as r²SCAN+rVV10.", "zero_point_term_to_add_eV": {"r²SCAN+rVV10": -0.08}}, {"quantity": "desorption energy of what leaves", "definition": "The energy of the products apart less that of the path's end. It includes the surface's relaxation afterwards, and no barrier to it was searched for.", "eV": {"r²SCAN+rVV10": 0.07, "HSE06-D3(BJ)": 0.1, "rev-vdW-DF2": 0.06, "RPBE": -0.03}, "agreement": "The slab's 3 methods with dispersion agree on the sign, and span 0.04 eV.", "zero_point_term_to_add_eV": {"r²SCAN+rVV10": -0.05}}], "rate_constants": {"about": "log₁₀ of rates in s⁻¹ over one saddle at one site, by harmonic transition-state theory. Each takes its method's energies, and r²SCAN+rVV10's quantum vibrations of the atoms that the zero-point terms cover, with those under 50 cm⁻¹ raised to that. The spread is that of the methods with dispersion. It isn't the whole error, since tunnelling, other paths, anharmonic motion and the other atoms' entropy are left out. None is given where a barrier is too low for the theory, or from a molecule that the method binds by under 3kT. They haven't been checked against measurements, and aren't rates of growth or etching.", "tables": [{"of": "From the surface before the step over the saddle.", "rates": [{"celsius": 300, "log10_per_second": {"r²SCAN+rVV10": 1.7, "HSE06-D3(BJ)": 1.2, "rev-vdW-DF2": 4.1, "RPBE": 3.7}, "spread_in_decades": 2.9}, {"celsius": 400, "log10_per_second": {"r²SCAN+rVV10": 3.4, "HSE06-D3(BJ)": 3.0, "rev-vdW-DF2": 5.4, "RPBE": 5.1}, "spread_in_decades": 2.4}, {"celsius": 500, "log10_per_second": {"r²SCAN+rVV10": 4.6, "HSE06-D3(BJ)": 4.3, "rev-vdW-DF2": 6.4, "RPBE": 6.1}, "spread_in_decades": 2.1}]}]}, "states": {"about": "All of these are r²SCAN+rVV10's, unless a key names another method. An atom's number is its place in the cell, and a bonded neighbour is any atom within about 1.3 times the sum of the covalent radii, which at a saddle can be a mere contact. Energies count from the surface before the step, with any arriving gas far away. An imaginary wavenumber is from DFT's curvature along a direction that the optimiser's model gave, so its size is a lower limit. Stiff vibrations are the harmonic ones above 1300 cm⁻¹, of the atoms around the reacting bonds alone. Bader's charges are left out where their basins were doubtful, and on a slab with covalent bonds between like atoms, where their signs can mislead. Löwdin's are on another scale, and are too positive by the electrons that their orbitals miss, as their mean shows. A slab's gap and edges are those of the whole thin slab at its k-points, surface states and underside included, so they aren't the material's own. Those points omit Γ, so they can overstate even the slab's gap, and serve only to compare states. Where a molecule has no bound empty level, its LUMO is a state of its box. The dipole is the whole cell's, and is positive where its positive end is on top.", "in_order": [{"state": "the surface before the step", "is": "a minimum", "energy_eV": 0.0, "lengths_Å": {"H145–H146": 3.76, "Ge11–H145": 1.54, "Ge15–H146": 1.54}, "stiff_vibrations_per_cm": [2026, 2060], "bonded_neighbours_Å": {"Ge11": "H145 1.54, Ge27 2.42, Sn23 2.62, Sn12 2.75", "Ge15": "H146 1.54, Ge31 2.42, Ge27 2.43, Ge16 2.48", "H145": "Ge11 1.54", "H146": "Ge15 1.54"}, "loewdin_charges_e": {"Ge11": -0.05, "Ge15": 0.1, "H145": -0.02, "H146": -0.01, "mean of all atoms": 0.03}, "gap_eV": {"r²SCAN+rVV10": 0.68, "HSE06-D3(BJ)": 1.03}, "band_edges_from_the_vacuum_eV": {"r²SCAN+rVV10": {"highest_filled": -5.0, "lowest_empty": -4.32}, "HSE06-D3(BJ)": {"highest_filled": -5.1, "lowest_empty": -4.07}}, "dipole_e_Å": 0.04}, {"state": "the path's start", "is": "a minimum", "energy_eV": 0.0, "lengths_Å": {"H145–H146": 3.75, "Ge11–H145": 1.54, "Ge15–H146": 1.54}}, {"state": "the saddle", "is": "a saddle", "energy_eV": 1.35, "lengths_Å": {"H145–H146": 0.95, "Ge11–H145": 1.87, "Ge15–H146": 1.92}, "angles_deg": {"Ge11–H145–H146": 129, "Ge15–H146–H145": 139}, "imaginary_wavenumber_per_cm": 268, "stiff_vibrations_per_cm": [1499], "bonded_neighbours_Å": {"Ge11": "H145 1.87, Ge27 2.41, Sn23 2.67, Sn12 2.78", "Ge15": "H146 1.92, Ge27 2.43, Ge16 2.48, Ge31 2.49", "H145": "H146 0.95, Ge11 1.87", "H146": "H145 0.95, Ge15 1.92"}, "loewdin_charges_e": {"Ge11": -0.02, "Ge15": -0.03, "H145": 0.0, "H146": 0.05, "mean of all atoms": 0.03}, "gap_eV": {"r²SCAN+rVV10": 0.67, "HSE06-D3(BJ)": 1.02}, "dipole_e_Å": 0.06}, {"state": "the path's end", "is": "a minimum", "energy_eV": 1.01, "lengths_Å": {"H145–H146": 0.75, "Ge11–H145": 3.0, "Ge15–H146": 3.34}, "stiff_vibrations_per_cm": [4352], "bonded_neighbours_Å": {"Ge11": "Ge27 2.41, Sn23 2.59, Sn12 2.74", "Ge15": "Ge16 2.50, Ge27 2.50, Ge31 2.51", "H145": "H146 0.75", "H146": "H145 0.75"}, "loewdin_charges_e": {"Ge11": 0.08, "Ge15": -0.11, "H145": 0.05, "H146": 0.04, "mean of all atoms": 0.03}, "gap_eV": {"r²SCAN+rVV10": 0.66, "HSE06-D3(BJ)": 1.02}, "dipole_e_Å": 0.07}, {"state": "the surface after the step", "is": "a minimum", "bonded_neighbours_Å": {"Ge11": "Ge27 2.41, Sn23 2.59, Sn12 2.73", "Ge15": "Ge16 2.50, Ge27 2.51, Ge31 2.51"}, "loewdin_charges_e": {"Ge11": 0.07, "Ge15": -0.1, "mean of all atoms": 0.03}, "gap_eV": {"r²SCAN+rVV10": 0.66, "HSE06-D3(BJ)": 1.02}, "band_edges_from_the_vacuum_eV": {"r²SCAN+rVV10": {"highest_filled": -4.98, "lowest_empty": -4.32}, "HSE06-D3(BJ)": {"highest_filled": -5.08, "lowest_empty": -4.06}}, "dipole_e_Å": 0.04}, {"state": "the leaving gas", "is": "a molecule of H₂", "lengths_Å": {"H145–H146": 0.74}, "stiff_vibrations_per_cm": [4432], "bonded_neighbours_Å": {"H145": "H146 0.74", "H146": "H145 0.74"}, "loewdin_charges_e": {"H145": 0.04, "H146": 0.04, "mean of all atoms": 0.04}, "homo_lumo_gap_eV": {"r²SCAN+rVV10": 10.91, "HSE06-D3(BJ)": 11.49}}]}, "structures": {"about": "Positions in Å of the reacting groups and the atoms that hold them, with the vacuum along +z. The slab is periodic in its plane, so two bonded atoms may be printed a cell apart. The minima and saddles are r²SCAN+rVV10's.", "the path's start": "Ge11 8.80 8.23 16.01; Sn12 11.50 8.12 16.51; Ge15 8.85 12.10 15.61; Ge16 11.29 12.08 15.17; Sn23 8.05 6.08 14.72; Ge27 8.24 10.03 14.49; Ge31 8.15 14.01 14.29; H145 7.97 8.45 17.29; H146 8.51 12.16 17.10", "the saddle": "Ge11 8.90 8.36 15.87; Sn12 11.60 8.15 16.49; Ge15 8.78 11.94 15.76; Ge16 11.18 12.03 15.17; Sn23 8.00 6.08 14.81; Ge27 8.31 10.07 14.27; Ge31 8.13 13.92 14.41; H145 8.40 9.64 17.14; H146 8.44 10.58 17.08", "the path's end": "Ge11 9.02 8.14 15.50; Sn12 11.58 8.12 16.47; Ge15 8.73 12.06 16.09; Ge16 11.08 12.08 15.22; Sn23 7.98 5.90 14.71; Ge27 8.27 10.19 14.49; Ge31 8.18 13.81 14.38; H145 7.71 8.69 18.14; H146 7.83 9.38 17.88"}, "notes_on_the_results": {"doubts": ["A further relaxation, which began with an unpaired electron on each lone dangling bond, lowered the surface before the step by 0.35 eV in r²SCAN+rVV10, and the values use that form. The way to it wasn't calculated, and any other state with two such bonds may be too high by about as much."]}, "run_times": ["relaxations with the learned potential PET-MAD and D3(BJ) (146 atoms): 57 s on 8 vCPUs (AMD EPYC).", "r²SCAN+rVV10 relaxation in our DFT code, with the learned potential PET-MAD choosing the steps, 9 runs (144 to 148 atoms): 85 to 1,944 s each on 16 vCPUs (AMD EPYC, Intel Xeon).", "r²SCAN+rVV10 single point in our DFT code, with a search for lower electronic states, 11 runs (144 to 146 atoms): 291 to 930 s each on 16 vCPUs (AMD EPYC, AMD EPYC 9755, Intel Xeon, Intel Xeon Platinum 8488C).", "search for the step's paths with the learned potential PET-MAD and D3(BJ) (146 atoms): 617 s on 16 vCPUs (AMD EPYC).", "r²SCAN+rVV10 search for saddles and their ends in our DFT code, with the learned potential PET-MAD choosing the steps (146 atoms): 6,328 s on 16 vCPUs (Intel Xeon).", "r²SCAN+rVV10 relaxation of a molecule in our DFT code, with the learned potential PET-MAD choosing the steps (2 atoms): 14 s on 8 vCPUs (AMD EPYC).", "r²SCAN+rVV10 single point of a molecule in our DFT code, with a search for lower electronic states (2 atoms): 22 s on 8 vCPUs (AMD EPYC).", "rev-vdW-DF2 single point of a molecule in our DFT code, with a search for lower electronic states (2 atoms): 21 s on 8 vCPUs (Intel Xeon).", "RPBE single point of a molecule in our DFT code, with a search for lower electronic states (2 atoms): 7 s on 8 vCPUs (Intel Xeon).", "HSE06-D3(BJ) single point of a molecule in our DFT code, with a search for lower electronic states (2 atoms): 12 s on 8 vCPUs (Intel Xeon).", "rev-vdW-DF2 single point in our DFT code, with a search for lower electronic states (146 atoms): 185 s on 16 vCPUs (AMD EPYC).", "RPBE single point in our DFT code, with a search for lower electronic states (146 atoms): 147 s on 16 vCPUs (AMD EPYC).", "a run of our DFT code that needed more memory, 2 runs (144 to 146 atoms): 606 to 1,144 s each on 16 vCPUs (Intel Xeon).", "HSE06-D3(BJ) single point in our DFT code, with a search for lower electronic states (146 atoms): 1,875 s on 32 vCPUs (AMD EPYC 9755).", "rev-vdW-DF2 single points on 3 structures in our DFT code, with a search for lower electronic states (146 atoms): 828 s on 16 vCPUs (Intel Xeon).", "RPBE single points on 3 structures in our DFT code, with a search for lower electronic states (146 atoms): 784 s on 16 vCPUs (Intel Xeon).", "HSE06-D3(BJ) single points on 3 structures in our DFT code, with a search for lower electronic states (146 atoms): 5,663 s on 32 vCPUs (Intel Xeon).", "r²SCAN+rVV10 force constants by finite differences in our DFT code, 4 runs (144 to 146 atoms): 1,366 to 2,688 s each on 16 vCPUs (AMD EPYC, Intel Xeon).", "r²SCAN+rVV10 force constants by finite differences in our DFT code (2 atoms): 47 s on 8 vCPUs (Intel Xeon)."]}